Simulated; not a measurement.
{"material": "AlN with Zn on 12.5% of the cation sites and Zr on 12.5% of the cation sites, stress-free", "series": ["AlN with 6 X on cation sites and 6 Zr on cation sites, in a cell of 48 formula units, stress-free: the element X changes", "AlN with 6 Zn on cation sites and 6 X on cation sites, in a cell of 48 formula units, stress-free: the element X changes", "AlN with n Zn on cation sites and n Zr on cation sites, in a cell of 48 formula units, stress-free: the number n changes"], "method": "Plane-wave PAW DFT in our DFT code, with static nuclei, in a neutral periodic cell of 48 formula units, Al36Zn6Zr6N48. Structures were searched with the learned potential PET-MAD, which also proposed the steps, and relaxed on r²SCAN+rVV10's forces at the k-point (¼, ¼, ¼). Values in r²SCAN, PBEsol and LDA are each relaxed again in that functional, on its own lattice, and HSE06's are single points on the r²SCAN+rVV10 structures. Energies, gaps and charges are taken on four k-points that include Γ, after a search for lower electronic states, which also tries spin in the main method, and in the others if the gap is narrow. A gap is between the last filled and the first empty level there, a defect's included. The smooth cutoff is centred at 570 eV, or 510 eV in HSE06. The cell's size and c/a are free, and it keeps its hexagonal or cubic shape. The cations are in one fixed quasi-random arrangement. Coordinations are Hoppe's effective ones, with their weighted bond lengths. The layered structure is the wurtzite's own cell, relaxed with each column's mean buckling held at zero, so it needn't be a minimum. Rock salt and zinc blende have a quasi-random arrangement of their own. Two cells' levels are lined up by the mean electrostatic potential at their N atoms. There is no vibrational, surface or interface energy.", "known_errors": ["The checks against measurements give mean differences, for r²SCAN+rVV10 unless another method is named. Our marks were set beforehand. A value's is in brackets, and changes between compositions or stresses have to be within 50% of their size, with 80% going the right way.", "The lattice constant a, against AlScN and GaScN films: 0.8% off on 13 values (mark 1%); the changes are 31% off; 9 of 9 go the right way. This met our marks.", "The ratio c/a, against AlScN, AlBN, GaScN and ZnMgO films: 0.9% off on 20 values (mark 1.5%); the changes are 33% off; 12 of 12 go the right way. This met our marks.", "The HSE06 gap, against AlScN, AlBN, AlYN and ZnMgO films: 12% off on 13 values (mark 10%); the changes are 39% off; 7 of 8 go the right way. This missed our marks.", "The dopant's share past which rock salt is lower than wurtzite, against where it first appears in films: 33% off on 4 values (mark 25%). This missed our marks. It's 49% against 35 to 40% in AlScN, 37% against 58% in ZnMgO, and 19% against 30% in AlCrN.", "Other dopants weren't checked, nor the effects of vacancies or strain.", "VASP's r²SCAN+rVV10 differs by 1% on 7 energies (of 339 meV per formula unit on average).", "In undoped crystals, on 33 energies (of 350 meV per formula unit on average), the differences from the RPA are 3% for r²SCAN+rVV10, 5% for r²SCAN, 9% for PBEsol, 6% for LDA and 4% for HSE06.", "A doped cell's stress-free phases are searched twice, the second time harder. So a lower form may remain.", "Another quasi-random arrangement of the dopants changed 36 energies between phases by 5% on average, and 27 meV per formula unit at most."], "energy_over_the_wurtzite_phase_meV_per_formula_unit": {"layered hexagonal (held flat)": {"r²SCAN+rVV10": 169.3, "r²SCAN": 178.7, "PBEsol": 135.8, "LDA": 134.6, "HSE06": 164.4, "methods_agree_on_the_sign": "yes"}, "rock salt": {"r²SCAN+rVV10": 270.2, "r²SCAN": 314.1, "PBEsol": 188.2, "LDA": 178.5, "HSE06": 267.6, "methods_agree_on_the_sign": "yes"}, "zinc blende": {"r²SCAN+rVV10": 31.5, "r²SCAN": 31.4, "PBEsol": 28.1, "LDA": 28.7, "HSE06": 38.4, "methods_agree_on_the_sign": "yes"}}, "lowest_of_these": {"r²SCAN+rVV10": "wurtzite", "r²SCAN": "wurtzite", "PBEsol": "wurtzite", "LDA": "wurtzite", "HSE06": "wurtzite"}, "changes": {"from": "AlN, stress-free", "the layered hexagonal (held flat) phase's energy over the wurtzite phase's, in meV per formula unit": {"r²SCAN+rVV10": -48.1, "r²SCAN": -48.7, "PBEsol": -48.9, "LDA": -46.6, "HSE06": -51.5, "methods_agree_on_the_sign": "yes"}, "the rock salt phase's energy over the wurtzite phase's, in meV per formula unit": {"r²SCAN+rVV10": -30.7, "r²SCAN": -28.1, "PBEsol": -20.5, "LDA": -15.5, "HSE06": -22.8, "methods_agree_on_the_sign": "yes"}, "the zinc blende phase's energy over the wurtzite phase's, in meV per formula unit": {"r²SCAN+rVV10": -16.4, "r²SCAN": -16.9, "PBEsol": -16.4, "LDA": -16.4, "HSE06": -13.9, "methods_agree_on_the_sign": "yes"}, "the wurtzite phase's gap, in eV": {"r²SCAN+rVV10": -2.86, "r²SCAN": -2.85, "PBEsol": -2.38, "LDA": -2.73, "HSE06": -2.77, "methods_agree_on_the_sign": "yes"}, "the wurtzite phase's last filled and first empty levels, in eV": {"HSE06": [1.25, -1.51]}}, "phases": {"wurtzite": {"search": "PET-MAD relaxed 51 starts, of which 51 kept this phase, and r²SCAN+rVV10 refined 2.", "r²SCAN+rVV10": {"a_A": 3.198, "c_A": 5.02, "c_over_a": 1.57, "mean_u": 0.3883, "least_and_most_buckling_of_a_column_A": [0.28, 0.66], "volume_per_cation_site_A3": 22.23, "by_element": {"Al": {"coordination": 3.9, "bond_A": 1.897, "bader_charge_e": 2.5}, "Zr": {"coordination": 4.0, "bond_A": 2.061, "bader_charge_e": 2.3}, "Zn": {"coordination": 3.9, "bond_A": 2.032, "bader_charge_e": 1.09}, "N": {"coordination": 3.8, "bond_A": 1.924, "bader_charge_e": -2.29}}}, "r²SCAN": {"a_A": 3.202, "c_A": 5.032}, "PBEsol": {"a_A": 3.204, "c_A": 5.019}, "LDA": {"a_A": 3.179, "c_A": 4.973}, "gap_eV": {"r²SCAN+rVV10": 2.03, "r²SCAN": 2.05, "PBEsol": 1.73, "LDA": 1.69, "HSE06": 2.86}}, "layered hexagonal (held flat)": {"r²SCAN+rVV10": {"a_A": 3.364, "c_A": 4.314, "c_over_a": 1.283, "mean_u": 0.5, "least_and_most_buckling_of_a_column_A": [0.0, 0.0], "volume_per_cation_site_A3": 21.14, "by_element": {"Al": {"coordination": 4.4, "bond_A": 1.948, "bader_charge_e": 2.52}, "Zr": {"coordination": 4.7, "bond_A": 2.095, "bader_charge_e": 2.31}, "Zn": {"coordination": 4.6, "bond_A": 2.085, "bader_charge_e": 1.14}, "N": {"coordination": 4.3, "bond_A": 1.977, "bader_charge_e": -2.32}}}, "r²SCAN": {"a_A": 3.368, "c_A": 4.324}, "PBEsol": {"a_A": 3.373, "c_A": 4.306}, "LDA": {"a_A": 3.347, "c_A": 4.266}, "gap_eV": {"r²SCAN+rVV10": 1.28, "r²SCAN": 1.32, "PBEsol": 0.96, "LDA": 0.87, "HSE06": 2.12}, "last_filled_and_first_empty_levels'_shifts_from_the_wurtzite_phase_eV": {"HSE06": [0.9, 0.16]}}, "rock salt": {"search": "PET-MAD relaxed 51 starts, of which 51 kept this phase, and r²SCAN+rVV10 refined 2.", "r²SCAN+rVV10": {"a_A": 4.17, "volume_per_cation_site_A3": 18.13, "by_element": {"Al": {"coordination": 5.8, "bond_A": 2.046, "bader_charge_e": 2.53}, "Zr": {"coordination": 5.8, "bond_A": 2.156, "bader_charge_e": 2.37}, "Zn": {"coordination": 5.7, "bond_A": 2.154, "bader_charge_e": 1.18}, "N": {"coordination": 5.7, "bond_A": 2.069, "bader_charge_e": -2.34}}}, "r²SCAN": {"a_A": 4.176}, "PBEsol": {"a_A": 4.174}, "LDA": {"a_A": 4.139}, "gap_eV": {"r²SCAN+rVV10": 1.75, "r²SCAN": 1.79, "PBEsol": 1.34, "LDA": 1.28, "HSE06": 2.58}, "last_filled_and_first_empty_levels'_shifts_from_the_wurtzite_phase_eV": {"HSE06": [0.11, -0.18]}}, "zinc blende": {"search": "PET-MAD relaxed 51 starts, of which 51 kept this phase, and r²SCAN+rVV10 refined 2.", "r²SCAN+rVV10": {"a_A": 4.468, "volume_per_cation_site_A3": 22.3, "by_element": {"Al": {"coordination": 4.0, "bond_A": 1.898, "bader_charge_e": 2.49}, "Zr": {"coordination": 4.0, "bond_A": 2.053, "bader_charge_e": 2.26}, "Zn": {"coordination": 3.9, "bond_A": 2.035, "bader_charge_e": 1.06}, "N": {"coordination": 3.9, "bond_A": 1.926, "bader_charge_e": -2.28}}}, "r²SCAN": {"a_A": 4.475}, "PBEsol": {"a_A": 4.473}, "LDA": {"a_A": 4.437}, "gap_eV": {"r²SCAN+rVV10": 2.32, "r²SCAN": 2.35, "PBEsol": 1.96, "LDA": 1.95, "HSE06": 3.05}, "last_filled_and_first_empty_levels'_shifts_from_the_wurtzite_phase_eV": {"HSE06": [-0.3, -0.11]}}}, "r²SCAN+rVV10_structure_of_the_wurtzite_phase": {"cell_A": [[9.594, 0.0, 0.0], [0.0, 11.078, 0.0], [0.0, 0.0, 10.041]], "fractional_positions": {"Al": "0.9964 0.0060 0.9988; 0.1591 0.2489 0.0019; 0.0018 0.1613 0.2523; 0.1640 0.4090 0.2505; 0.9975 0.9999 0.5017; 0.1618 0.2459 0.5038; 0.9999 0.1678 0.7497; 0.1606 0.4117 0.7547; 0.9996 0.4983 0.9961; 0.0026 0.6732 0.2568; 0.1637 0.9266 0.2571; 0.9966 0.4996 0.5080; 0.1614 0.7584 0.5125; 0.9905 0.6635 0.7457; 0.1655 0.9283 0.7445; 0.3304 0.1672 0.2552; 0.5010 0.4035 0.2523; 0.5043 0.2430 0.5088; 0.3313 0.4926 0.0013; 0.5056 0.7565 0.9912; 0.5001 0.9303 0.2571; 0.5025 0.7590 0.5102; 0.5001 0.9190 0.7501; 0.8357 0.2430 0.9947; 0.6668 0.1579 0.2561; 0.6698 0.9968 0.5008; 0.8343 0.2448 0.5059; 0.6735 0.1603 0.7442; 0.8335 0.4137 0.7536; 0.6649 0.5027 0.9905; 0.8339 0.7538 0.9945; 0.8374 0.9241 0.2524; 0.6726 0.4984 0.5133; 0.8360 0.7540 0.5067; 0.6698 0.6694 0.7517; 0.8356 0.9186 0.7510", "Zr": "0.1597 0.7579 0.9719; 0.5013 0.2437 0.9831; 0.3291 0.6712 0.2315; 0.3333 0.4950 0.5009; 0.8363 0.4112 0.2433; 0.6695 0.6746 0.2475", "Zn": "0.3366 0.0003 0.0032; 0.3339 0.0025 0.5000; 0.3287 0.1614 0.7449; 0.5032 0.4141 0.7484; 0.3377 0.6690 0.7487; 0.6705 0.9918 0.0013", "N": "0.0003 0.0029 0.1904; 0.1596 0.2490 0.1931; 0.9970 0.1648 0.4406; 0.1490 0.4126 0.4380; 0.9967 0.0049 0.6894; 0.1525 0.2555 0.6886; 0.9987 0.1692 0.9406; 0.1631 0.4167 0.9462; 0.0128 0.5101 0.1886; 0.1518 0.7628 0.1881; 0.9997 0.6649 0.4471; 0.1510 0.9124 0.4419; 0.9974 0.4986 0.6961; 0.1524 0.7553 0.7065; 0.9821 0.6558 0.9354; 0.1561 0.9327 0.9332; 0.3308 0.0028 0.2100; 0.5044 0.2428 0.1981; 0.3325 0.1864 0.4410; 0.5197 0.4112 0.4411; 0.3343 0.9879 0.6950; 0.5128 0.2422 0.6945; 0.3166 0.1727 0.9491; 0.4992 0.4275 0.9521; 0.3335 0.4827 0.2015; 0.5020 0.7692 0.1846; 0.3317 0.6799 0.4453; 0.5140 0.9119 0.4405; 0.3196 0.4951 0.6980; 0.5116 0.7519 0.6945; 0.3432 0.6601 0.9785; 0.5002 0.9103 0.9345; 0.6701 0.9983 0.2047; 0.8332 0.2352 0.1881; 0.6710 0.1645 0.4450; 0.8342 0.4152 0.4492; 0.6717 0.9967 0.6892; 0.8354 0.2511 0.6929; 0.6846 0.1624 0.9305; 0.8324 0.4136 0.9523; 0.6548 0.4962 0.1850; 0.8479 0.7579 0.1883; 0.6690 0.6646 0.4519; 0.8357 0.9144 0.4421; 0.6807 0.5067 0.6983; 0.8330 0.7521 0.6930; 0.6696 0.6685 0.9488; 0.8493 0.9104 0.9377"}}, "run_times": ["one phase's search with PET-MAD, and its r²SCAN+rVV10 relaxations in our DFT code, 6 runs (96 atoms): 85 to 192 s each on 8 vCPUs (AMD EPYC, Intel Xeon).", "one route's r²SCAN+rVV10 relaxations and elastic bands in our DFT code, with starts and steps from PET-MAD (96 atoms): 718 s on 8 vCPUs (Intel Xeon).", "r²SCAN+rVV10 single points in our DFT code, with a search for lower electronic states and Bader charges (96 atoms): 446 s on 16 vCPUs (Intel Xeon).", "the phases, bands and saddle relaxed again in r²SCAN, in our DFT code, with steps from PET-MAD (96 atoms): 794 s on 8 vCPUs (Intel Xeon).", "r²SCAN single points in our DFT code, with a search for lower electronic states (96 atoms): 305 s on 16 vCPUs (Intel Xeon Platinum 8375C).", "the phases, bands and saddle relaxed again in PBEsol, in our DFT code, with steps from PET-MAD (96 atoms): 445 s on 8 vCPUs (AMD EPYC).", "PBEsol single points in our DFT code, with a search for lower electronic states (96 atoms): 51 s on 16 vCPUs (Intel Xeon 6975P-C).", "the phases, bands and saddle relaxed again in LDA, in our DFT code, with steps from PET-MAD (96 atoms): 676 s on 8 vCPUs (Intel Xeon).", "LDA single points in our DFT code, with a search for lower electronic states (96 atoms): 56 s on 16 vCPUs (Intel Xeon).", "HSE06 single points in our DFT code, with a search for lower electronic states (96 atoms): 1,582 s on 16 vCPUs (AMD EPYC)."]}